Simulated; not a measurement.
{"formula": "Ca3Zn3Al", "space_group": "Cmcm", "property": "phonon-limited electrical resistivity", "method": {"name": "Harmonic phonons and their coupling to the electrons by linear response in r²SCAN, without spin–orbit coupling, and then the Boltzmann equation, whose result our own script scales to the converged plasma energy", "program": "dft", "known_error": "In our tests it gave 0.35 to 1.6 times the measured resistivities of 37 compounds, and typically 0.85 times."}, "notes": ["The mesh of phonons stands for a supercell 13 Å wide. The electrons' smearing of 0.4 eV, with which the phonons were calculated, can hide a weak charge-density wave. For the sums over the Fermi surface, the phonons and their coupling were interpolated onto a much denser mesh.", "The resistivity that is given without an axis is the inverse of the conductivity's mean over directions, the mean free path is a mean too, and the plasma energy a root mean square.", "In our tests on 20 superconductors, λ in r²SCAN was typically 1.5 times the value inferred from experiment."], "caution": "Some of these results are doubtful; see the notes after them.", "values": {"resistivity_300K_microohm_cm": 33, "resistivity_by_axis_300K_microohm_cm": {"a": 20, "b": 80, "c": 35}, "resistivity_rise_300K_percent_per_K": 0.36, "resistivity_77K_microohm_cm": 5.7, "resistivity_of_8nm_wire_along_best_of_three_axes_300K_microohm_cm": 31, "current_weighted_mean_free_path_300K_nm": 6.4, "drude_lifetime_300K_fs": 12, "electronic_thermal_conductivity_by_wiedemann_franz_300K_W_per_m_K": 22, "plasma_energy_eV": 3.5, "plasma_energy_by_axis_eV": {"a": 4.4, "b": 2.3, "c": 3.5}, "root_mean_square_fermi_speed_1e6_m_per_s": 0.45, "states_of_both_spins_at_fermi_level_per_eV_per_atom": 0.54, "electron_phonon_coupling_lambda": 0.34, "transport_electron_phonon_coupling": 0.36, "phonon_energy_below_which_half_of_the_transport_coupling_lies_meV": 15, "phonon_energy_below_which_half_of_the_resistivity_at_77K_lies_meV": 14}, "structure": {"cell": {"a": 4.396, "b": 10.877, "c": 13.914}, "sites": [["Ca", "4c", 0, 0.0128, 0.25], ["Ca", "8f", 0, 0.2766, 0.6048], ["Zn", "4c", 0, 0.314, 0.25], ["Zn", "8f", 0, 0.4359, 0.089], ["Al", "4a", 0, 0, 0]], "relaxed_in": "r²SCAN", "starting_structure": "a guess, made by putting other elements into another crystal's structure, and relaxing or resizing it with learned potentials"}, "ground_state": {"method": "r²SCAN", "program": "dft", "energy_above_hull_meV_per_atom": 2, "magnetic_order": "none"}, "notes_on_the_results": {"notes": ["In μΩ cm, the resistivity is 1207 times the transport coupling, λ_tr, over the square of the plasma energy in eV, times 0.96 for how fully 300 K excites the phonons, and times 0.99 for the rest: the current favours the states that scatter least, and the bands change within kT of the Fermi level. The rise with temperature and the value at 77 K are by Ziman's formula, which at 77 K lay 10 to 80% above the full Boltzmann equation in our tests.", "The wire is a square one along a, the best of three directions at right angles, whose walls scatter every electron diffusely. Wires in other directions may differ: in our two tests on cubic metals, they gave up to 7% more in NiAl, and about twice as much in ReO₃.", "The mean free path isn't scaled to the converged plasma energy, and its convergence with the mesh for the Fermi surface wasn't checked. With an eighth of the points on the mesh for the Fermi surface, the resistivity comes out within 1%, and the wire's differs by under 1%. The full mesh's density of states is within 3% of the converged one. The phonons' own mesh wasn't refined. The phonons were calculated directly at none of the wavevectors that would double the primitive cell, so an instability there could be missed.", "The remaining notes are on the crystal's structure and ground state.", "Learned potentials relaxed some other structures of this formula and put them higher, and DFT didn't calculate them, so one may still be lower."]}, "run_times": {"this_property": ["r²SCAN single point (14 atoms, 40 k-points): 8 s on 4 vCPUs (Intel Xeon).", "r²SCAN single point (14 atoms, 288 k-points): 10 s on 16 vCPUs (Intel Xeon).", "r²SCAN relaxation (14 atoms, 180 k-points, 2 steps): 17 s on 16 vCPUs (Intel Xeon).", "r²SCAN DFPT electron–phonon coupling with its ground state, Boltzmann resistivity and Eliashberg equations (14 atoms, 243 k-points, 9-point q-mesh, 4,608-point fine k- and q-mesh): 81 min on 60 vCPUs (Intel Xeon).", "Together these used 81 vCPU-hours."]}}